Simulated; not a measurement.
{"formula": "RhTiF6", "space_group": "P-1", "property": "Bader charges", "method": {"name": "r²SCAN+U (U = 1.4 eV on Ti), with Bader's analysis of the density", "program": "our DFT code", "known_error": "In our tests on over 100 crystals, our DFT code's and VASP's mean charges of an element differed by 0.01 e in the median, and by about 0.3 e at most, in perchlorates, where our DFT code's match a calculation with all the electrons."}, "notes": ["A Bader charge is not an oxidation state: in a salt it's usually smaller, and in an alloy it also counts how the atoms share the space.", "Our own script averages the atoms' charges, and gives any maximum of the density on a bond between two like atoms of a non-metal or metalloid to those atoms.", "The remaining notes are on the crystal's structure and ground state.", "r²SCAN+U can choose the wrong magnetic order, or give one to a crystal that really has none."], "caution": "The crystal's structure or ground state is in some doubt; see the notes after the results.", "values": {"mean_charges_e": {"Rh": 1.41, "Ti": 2.56, "F": -0.66}, "mean_basin_volumes_Å3": {"Rh": 14.8, "Ti": 6.6, "F": 14.0}}, "structure": {"cell": {"a": 5.018, "b": 5.139, "c": 5.425, "alpha": 63.25, "beta": 89.66, "gamma": 61.3}, "sites": [["Rh", "1a", 0, 0, 0], ["Ti", "1f", 0.5, 0, 0.5], ["F", "2i", 0.1335, 0.134, 0.254], ["F", "2i", 0.2525, 0.1405, 0.7342], ["F", "2i", 0.4251, 0.437, 0.28]], "relaxed_in": "r²SCAN+U (U = 1.4 eV on Ti)", "starting_structure": "a calculated one from the Alexandria database"}, "ground_state": {"method": "r²SCAN+U", "program": "our DFT code", "energy_above_hull_meV_per_atom": 65, "magnetic_order": "antiferromagnetic"}, "notes_on_the_results": {"notes": ["The remaining notes are on the crystal's structure and ground state.", "The crystal has moments on Rh, which has no U, and in our tests on such compounds the gap in r²SCAN+U was typically a third of HSE06's.", "The ground state leaves out spin–orbit coupling, which is strong on Rh, and can change or remove the moments, and with them the order and any gap."]}, "run_times": {"this_property": ["Our DFT code, r²SCAN+U single point with Bader charges (16 atoms, 192 k-points, spin-polarised): 42 s on 16 vCPUs (AMD EPYC)."]}}